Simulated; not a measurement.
{"material": "amorphous Al₂SiO₅", "defect": "N in place of O", "method": "These results are calculated by density functional theory, in the hybrid HSE06 unless a key names another functional. The film is modelled by 6 periodic cells, with no surface, which were chosen from 8 for a low energy, a wide gap and few dangling bonds. First the learned potential PET-MAD-S 1.6 quenched them from the melt at about 70 K/ps, with springs to keep hot anions from pairing. r²SCAN then aged each by keeping whichever of over 100 local disturbances lowered it, and r²SCAN+rVV10 relaxed it to zero stress. Plain r²SCAN then relaxed its atoms once more. Each site is a random O atom of a cell. The film only relaxes about the defect, and isn't melted or annealed with it, so an impurity that was there during growth may be bonded otherwise. Our plane-wave PAW DFT code relaxed each charge at fixed volume and spin, first in r²SCAN (500 eV) from distorted starts and from the neighbouring charges' structures, and then in HSE06 (450 eV) from the best of those, at the k-point (¼, ¼, ¼), with Γ too for the band edges. Spin–orbit coupling and zero-point motion are left out. Charged cells have Kumagai and Oba's correction, and vertical levels that of Gake et al., both in our own code, with the film's dielectric constants from perturbation theory in r²SCAN, at Γ in one to three of its cells.", "known_error": "In our tests, mostly on vacancies, H and main-group guests in oxides and nitrides, a site's thermodynamic level in HSE06 moved by 0.05 eV in VASP at the same structures (root mean square), by 0.2 in a cell four times as large, and by 0.2 with 60% more starts, which moved a mean of six sites by 0.1. Most hardly moved, and a few by 1 eV or more. Those starts moved HSE06's vertical levels by 0.4 eV, and formation energies in both HSE06 and r²SCAN by 0.2, apart from two sites in Si₃N₄. Where we compared them, HSE06's gaps of such cells lay from about 1.5 eV under measured ones (SiO₂ and AlN) to about 1 over (Nb₂O₅), so whether a level near an edge is in a real film's gap isn't settled.", "check_against_measurements": "In HSE06, eleven vertical levels in amorphous oxides were 0.9 eV from measured absorption, photoemission and detrapping energies (root mean square), which misses our bar of 0.6, though an absorption also has the attraction that these leave out. The error in a change was 1.2 eV, against 2.1 for predicting none. HSE06's thermodynamic levels in two silicate glasses failed against redox potentials in melts: under 80% of pairs were in order, and changes were worse than predicting none. A melt compensates each charge and these cells don't, and the errors follow the defect's charge, by about 1 eV for each unit.", "warnings": ["Some of these results are doubtful; see the notes after them."], "definitions": "A level is the Fermi level at which two relaxed charges are equal in energy, whatever barrier lies between them. A vertical level keeps the atoms of its first charge, and has no attraction between electron and hole. Each method's edges are its own highest filled and lowest empty levels of the same cell with nothing added. They can be tail states, and they and the film's own traps can lie on the miscoordinated atoms that a fast quench leaves. U is the level at which a charge gains an electron less that at which it loses one. It is given only at sites where every carrier is on or beside the defect, so its mean needn't be the difference of the mean levels. A carrier counts as spread if under about half of it lies in a sphere of 15 atoms' volume. So small a cell can't hold a shallow, hydrogen-like state. A state with no unpaired electron is spin-restricted. Each method has its own state of each charge, which is the lowest that it found, except that one with a spread carrier has to be 0.7 eV lower to count, and one with a carrier trapped elsewhere 0.5 eV. Charges that weren't tried can be lower, as the film itself can trap further carriers. A bond is any contact within 0.45 Å of the covalent radii's sum that no third atom bridges at over 80°. Formation energies have the Fermi level at the method's own valence edge, and exchange atoms with N₂ molecules and O₂ molecules. They leave out what the glass itself gained, where undoing the defect shows a gain.", "charges_tried": ["+1", "0", "−1"], "sites": 6, "levels": [{"charges": "+1/0", "above_valence_edge_in_hse06_ev": {"mean": 1.29, "standard_deviation": 0.6, "sites": 6}, "below_conduction_edge_in_hse06_ev": {"mean": 4.45, "standard_deviation": 0.61, "sites": 6}, "above_valence_edge_by_site_in_hse06_ev": [0.76, 2.39, 1.38, 0.77, 1.11, 1.33], "above_valence_edge_where_all_carriers_are_on_or_beside_the_defect_in_hse06_ev": {"mean": 1.4, "standard_deviation": 0.6, "sites": 5}, "above_valence_edge_in_r2scan_ev": {"mean": 0.28, "standard_deviation": 0.56, "sites": 6}, "notes_on_hse06": ["At 1 of the 6 sites a carrier lies mainly on the film's atoms beyond the defect's first neighbours at charge +1, in a trap that the film has anyway or that the defect made."]}, {"charges": "0/−1", "above_valence_edge_in_hse06_ev": {"mean": 2.42, "standard_deviation": 0.34, "sites": 6}, "below_conduction_edge_in_hse06_ev": {"mean": 3.31, "standard_deviation": 0.39, "sites": 6}, "above_valence_edge_by_site_in_hse06_ev": [2.41, 2.37, 2.63, 1.79, 2.55, 2.79], "above_valence_edge_in_r2scan_ev": {"mean": 1.61, "standard_deviation": 0.32, "sites": 6}}, {"charges": "+1/−1", "above_valence_edge_in_hse06_ev": {"mean": 1.86, "standard_deviation": 0.39, "sites": 6}, "below_conduction_edge_in_hse06_ev": {"mean": 3.88, "standard_deviation": 0.41, "sites": 6}, "above_valence_edge_by_site_in_hse06_ev": [1.58, 2.38, 2.01, 1.28, 1.83, 2.06], "above_valence_edge_where_all_carriers_are_on_or_beside_the_defect_in_hse06_ev": {"mean": 1.91, "standard_deviation": 0.4, "sites": 5}, "above_valence_edge_in_r2scan_ev": {"mean": 0.95, "standard_deviation": 0.36, "sites": 6}, "notes_on_hse06": ["At 1 of the 6 sites a carrier lies mainly on the film's atoms beyond the defect's first neighbours at charge +1, in a trap that the film has anyway or that the defect made."]}], "vertical_levels": [{"from_charge": "+1", "to_charge": "0", "above_valence_edge_in_hse06_ev": {"mean": 5.59, "standard_deviation": 0.15, "sites": 2}, "below_conduction_edge_in_hse06_ev": {"mean": 0.13, "standard_deviation": 0.1, "sites": 2}, "above_valence_edge_by_site_in_hse06_ev": [null, null, null, 5.69, 5.48, null], "notes_on_hse06": ["At 4 of the 6 sites there is no value, as a carrier lay away from the defect, the orbital nearest the gap wasn't the defect's, the changed state wasn't found on it, or a calculation failed. The mean leaves such sites out."]}, {"from_charge": "0", "to_charge": "+1", "above_valence_edge_in_hse06_ev": {"mean": -0.55, "sites": 1}, "below_conduction_edge_in_hse06_ev": {"mean": 6.29, "sites": 1}, "above_valence_edge_by_site_in_hse06_ev": [null, -0.55, null, null, null, null], "notes_on_hse06": ["At 5 of the 6 sites there is no value, as a carrier lay away from the defect, the orbital nearest the gap wasn't the defect's, the changed state wasn't found on it, or a calculation failed. The mean leaves such sites out.", "At 1 of the 6 sites it lies within the valence band."]}, {"from_charge": "0", "to_charge": "−1", "above_valence_edge_in_hse06_ev": {"mean": 4.02, "standard_deviation": 0.45, "sites": 6}, "below_conduction_edge_in_hse06_ev": {"mean": 1.72, "standard_deviation": 0.51, "sites": 6}, "above_valence_edge_by_site_in_hse06_ev": [3.89, 4.33, 4.08, 3.26, 3.96, 4.6]}, {"from_charge": "−1", "to_charge": "0", "above_valence_edge_in_hse06_ev": {"mean": 0.96, "standard_deviation": 0.31, "sites": 6}, "below_conduction_edge_in_hse06_ev": {"mean": 4.78, "standard_deviation": 0.34, "sites": 6}, "above_valence_edge_by_site_in_hse06_ev": [0.93, 0.76, 1.23, 0.49, 1.03, 1.32]}], "u_by_charge_in_hse06_ev": {"0": {"mean": 1.03, "standard_deviation": 0.61, "sites": 5}}, "states_in_hse06": [{"charge": "+1", "sites_by_where_its_carriers_lie": {"on or beside the defect": 5, "some trapped elsewhere in the film": 1}, "sites_where_it_is_the_lowest_of_the_charges_tried_somewhere_in_the_gap": 6, "sites_by_unpaired_electrons": {"0": 5, "2": 1}, "sites_by_element_with_most_spin": {"N": 1}, "sites_with_a_new_bond_between_anions": {"N–O": 5}, "the_guests_spin_and_bonds_are_of": "the 5 of these sites with no carrier elsewhere", "bonds_of_the_added_N": {"Al": {"mean_number": 1.4, "mean_length_angstrom": 1.93}, "O": {"mean_number": 1.0, "mean_length_angstrom": 1.49}, "Si": {"mean_number": 1.0, "mean_length_angstrom": 1.76}}, "formation_energy_in_hse06_ev": {"mean": 3.85, "standard_deviation": 0.56, "sites": 6}, "formation_energy_in_r2scan_ev": {"mean": 4.76, "standard_deviation": 0.51, "sites": 6}}, {"charge": "0", "sites_by_where_its_carriers_lie": {"on or beside the defect": 6}, "sites_where_it_is_the_lowest_of_the_charges_tried_somewhere_in_the_gap": 5, "sites_by_unpaired_electrons": {"1": 6}, "sites_by_element_with_most_spin": {"N": 6}, "spin_on_the_added_N_where_the_state_has_unpaired_electrons": {"mean": 0.86, "standard_deviation": 0.04, "sites": 6}, "bonds_of_the_added_N": {"Al": {"mean_number": 1.3, "mean_length_angstrom": 1.89}, "Si": {"mean_number": 1.2, "mean_length_angstrom": 1.74}}, "formation_energy_in_hse06_ev": {"mean": 5.14, "standard_deviation": 0.32, "sites": 6}, "formation_energy_in_r2scan_ev": {"mean": 5.05, "standard_deviation": 0.34, "sites": 6}}, {"charge": "−1", "sites_where_it_is_the_lowest_of_the_charges_tried_somewhere_in_the_gap": 6, "sites_by_unpaired_electrons": {"0": 6}, "bonds_of_the_added_N": {"Al": {"mean_number": 1.7, "mean_length_angstrom": 1.88}, "Si": {"mean_number": 1.2, "mean_length_angstrom": 1.67}}, "formation_energy_in_hse06_ev": {"mean": 7.56, "standard_deviation": 0.65, "sites": 6}, "formation_energy_in_r2scan_ev": {"mean": 6.66, "standard_deviation": 0.64, "sites": 6}}], "film": {"cells": 6, "atoms_in_a_cell": {"Al": 28, "O": 70, "Si": 14}, "atoms_of_all_its_cells_by_number_of_bonds_in_r2scan": {"Al": {"4": 94, "5": 68, "6": 6}, "O": {"2": 172, "3": 244, "4": 4}, "Si": {"4": 80, "5": 4}}, "density_in_r2scan_rvv10_g_per_cm3": 2.79, "static_dielectric_constant_in_r2scan": 6.5, "electronic_dielectric_constant_in_r2scan": 2.54, "gap_in_hse06_ev": 5.74, "gap_in_r2scan_ev": 4.6, "cells_found_to_trap_one_hole_stably_with_nothing_added_in_hse06": "6 of 6", "level_of_that_hole_above_valence_edge_in_hse06_ev": {"mean": 0.53, "standard_deviation": 0.25, "sites": 6}, "cells_found_to_trap_one_electron_stably_with_nothing_added_in_hse06": "3 of 6"}, "notes_on_the_results": {"warnings": ["HSE06 often shares a hole between two O in silica, as at five of our six sites of Al there, where spin resonance finds it on one."]}, "run_times": ["a batch of r²SCAN relaxations in our DFT code, 65 runs (112 atoms): 11 to 614 s each on 16 vCPUs (AMD EPYC).", "a batch of r²SCAN single points in our DFT code, 6 runs (112 atoms): 9 to 12 s each on 16 vCPUs (AMD EPYC).", "a batch of HSE06 relaxations in our DFT code, 35 runs (2 to 112 atoms): 13 to 936 s each on 16 vCPUs (AMD EPYC).", "a batch of HSE06 single points in our DFT code, 12 runs (112 atoms): 20 to 653 s each on 16 vCPUs (AMD EPYC)."]}